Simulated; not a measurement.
{"formula": "Y2CoCu3Ga4", "space_group": "P-4m2", "property": "Bader charges", "method": {"name": "r²SCAN, with Bader's analysis of the density", "program": "our DFT code", "known_error": "In our tests on over 100 crystals, our DFT code's and VASP's mean charges of an element differed by 0.01 e in the median, and by about 0.3 e at most, in perchlorates, where our DFT code's match a calculation with all the electrons."}, "notes": ["Sites are numbered by element in the order of the structure's list, and are given only where an element's atoms differ by 0.05 e or more.", "A Bader charge is not an oxidation state: in a salt it's usually smaller, and in an alloy it also counts how the atoms share the space.", "Our own script averages the atoms' charges, and gives any maximum of the density on a bond between two like atoms of a non-metal or metalloid to those atoms.", "Electrons between the atoms, as in an electride, count as an atom's unless the density has a maximum there.", "The remaining notes are on the crystal's structure and ground state.", "r²SCAN puts the magnetic metals Cr, Fe and Co too low in energy beside many of their compounds, so one that has been made can seem unstable, most of all where that element is among its competing phases.", "r²SCAN can give a metal moments that are too large, or that the real one lacks, and can choose the wrong order."], "structure": {"cell": {"a": 4.081, "c": 10.025}, "sites": [["Y", "2g", 0, 0.5, 0.243], ["Co", "1a", 0, 0, 0], ["Cu", "1b", 0.5, 0.5, 0], ["Cu", "2g", 0, 0.5, 0.6359], ["Ga", "1c", 0.5, 0.5, 0.5], ["Ga", "1d", 0, 0, 0.5], ["Ga", "2g", 0, 0.5, 0.8736]], "relaxed_in": "r²SCAN", "starting_structure": "a calculated one from the Alexandria database"}, "values": {"mean_charges_e": {"Y": 1.74, "Co": -0.39, "Cu": -0.65, "Ga": -0.29}, "charges_of_unlike_sites_e": {"Cu1": -0.49, "Cu2": -0.72, "Ga1": -0.14, "Ga2": -0.16, "Ga3": -0.42}, "mean_basin_volumes_Å3": {"Y": 15.8, "Co": 15.7, "Cu": 16.6, "Ga": 17.5}}, "ground_state": {"method": "r²SCAN", "program": "our DFT code", "energy_above_hull_meV_per_atom": 19, "magnetic_order": "antiferromagnetic"}, "run_times": {"this_property": ["Our DFT code, r²SCAN single point with Bader charges (20 atoms, 294 k-points, spin-polarised): 2.0 min on 16 vCPUs (AMD EPYC)."]}}